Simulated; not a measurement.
{"formula": "SmDyBr3", "space_group": "C2/m", "property": "band gap", "method": {"name": "HSE06, without phonons or spin–orbit coupling", "program": "our DFT code", "known_error": "In our tests on six semiconductors with 4f electrons in the core, HSE06's gap was narrower than the measured one, mostly an edge of absorption, by 0.35 eV on average and by up to 0.6."}, "notes": ["HSE06's band edges were sought on its k-mesh, at points where the ground state's bands lie at or near their edges, and where its own levels pointed to a narrower gap. So a place that symmetry doesn't fix is usually taken from those bands, and is only rough.", "Real 4f levels can lie within the gap, and absorb light below it.", "Coordinates of k are in the reciprocal axes of the conventional cell.", "The remaining notes are on the crystal's structure and ground state.", "Sm and Dy are calculated as trivalent, with their 4f electrons held in the core, so those moments and levels are left out. Their PAW files are pslibrary's, regenerated with an added f projector that was set by agreement with VASP."], "caution": "The crystal's structure or ground state is in some doubt; see the notes after the results.", "values": {"band_gap_eV": 1.13, "gap_type": "indirect", "valence_top_at": "near k = (0, 0.22, 0)", "conduction_bottom_at": "near k = (0, 0.41, 0)", "least_direct_gap_eV": 1.23, "least_direct_gap_at": "near k = (0.01, 0.36, 0)"}, "structure": {"cell": {"a": 16.235, "b": 3.927, "c": 10.768, "beta": 118.99}, "sites": [["Sm", "4i", 0.136, 0, 0.2882], ["Dy", "4i", 0.4174, 0, 0.0481], ["Br", "4i", 0.0505, 0, 0.7366], ["Br", "4i", 0.2269, 0, 0.1156], ["Br", "4i", 0.3441, 0, 0.4869]], "relaxed_in": "r²SCAN+rVV10", "starting_structure": "a calculated one from the Alexandria database"}, "ground_state": {"method": "r²SCAN+rVV10", "program": "our DFT code", "energy_above_hull_meV_per_atom": 0, "band_gap_eV": 0.76, "magnetic_order_without_4f_moments": "none"}, "notes_on_the_results": {"notes": ["At their nearest, the two edges' k-points lie 0.30 Å⁻¹ apart.", "The remaining notes are on the crystal's structure and ground state.", "The crystal's strongest bonds, judged by their lengths, formed layers before its relaxation, and now form a three-dimensional network.", "Sm's empty 4f level may really lie below the conduction band, and narrow the gap. Sm is really divalent in salts such as its diiodide, but is held trivalent here. This crystal's salt-forming anions can't take three electrons from each Sm, so it may really hold Sm²⁺, with another gap, volume and energy, or lie above a mixture that does. Dy is really divalent in salts such as its diiodide, but is held trivalent here. This crystal's salt-forming anions can't take three electrons from each Dy, so it may really hold Dy²⁺, with another gap, volume and energy, or lie above a mixture that does."]}, "run_times": {"this_property": ["Our DFT code, HSE06 single point with band energies (10 atoms, 81 k-points, bands at 10 k-points): 8.4 min on 16 vCPUs (Intel Xeon)."]}}